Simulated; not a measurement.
{"formula": "KLiHg2F8", "space_group": "P-1", "property": "band gap", "method": {"name": "HSE06, without phonons or spin–orbit coupling, but for the values that name the coupling", "program": "dft", "known_error": "We have no test on such magnets, and in our tests on 44 magnetic insulators of 3d metals HSE06 missed the measured gap by 0.7 eV on average."}, "notes": ["Whether the gap is direct is judged in the zone of the magnetic cell, which is twice as large as the crystal's primitive cell and folds its bands.", "That is with the moments along c, and is only an estimate, since a magnet's band edges may be other states in the two methods.", "The remaining notes are on the crystal's structure and ground state.", "r²SCAN can choose the wrong magnetic order, or give one to a crystal that really has none."], "values": {"band_gap_eV": 2.3, "gap_type": "direct", "least_direct_gap_eV": 2.3, "band_gap_with_spin_orbit_eV": 2.27, "sizes_of_the_largest_moments_within_atomic_spheres_μB": {"Hg": 0.35, "F": 0.17}}, "structure": {"cell": {"a": 4.502, "b": 5.171, "c": 7.766, "alpha": 85.33, "beta": 90.27, "gamma": 86.25}, "sites": [["K", "1a", 0, 0, 0], ["Li", "1b", 0, 0, 0.5], ["Hg", "2i", 0.4728, 0.4927, 0.2745], ["F", "2i", 0.1161, 0.7524, 0.3057], ["F", "2i", 0.1526, 0.756, 0.7285], ["F", "2i", 0.35, 0.2505, 0.4822], ["F", "2i", 0.4425, 0.2738, 0.9435]], "relaxed_in": "r²SCAN", "starting_structure": "a calculated one from the Alexandria database"}, "ground_state": {"method": "r²SCAN", "program": "dft", "energy_above_hull_meV_per_atom": 44, "band_gap_eV": 1.0, "band_gap_with_spin_orbit_eV": 0.96, "magnetic_order": "antiferromagnetic"}, "notes_on_the_results": {"notes": ["The gap with spin–orbit coupling is HSE06's, less the 0.03 eV that the coupling takes from the gap in r²SCAN on this structure."]}, "run_times": {"this_property": ["HSE06 single point with band energies (24 atoms, 24 k-points, bands at 12 k-points, spin-polarised): 94 s on 16 vCPUs (Intel Xeon)."]}}